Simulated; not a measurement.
{"formula": "MoCo5", "space_group": "P-62m", "property": "magnetic moments under pressure", "method": {"name": "r²SCAN, from cells of slightly less and more volume with the shape and atoms relaxed, at 0 K", "program": "dft", "known_error": "In our tests of r²SCAN on three strongly magnetic metals, the net moment's fall with pressure was within 12% of the measured one in two of them, but three times too small in YFe₂, and in 29 crystals whose d ln m/d ln V was 1 or more, another meta-GGA found no magnetic order in half, and typically differed by a factor of two in the rest."}, "notes": ["The remaining notes are on the crystal's structure and ground state.", "r²SCAN puts the magnetic metals Cr, Fe and Co too low in energy beside many of their compounds, so one that has been made can seem unstable, most of all where that element is among its competing phases.", "r²SCAN can give a metal moments that are too large, or that the real one lacks, and can choose the wrong order."], "values": {"log_moment_slope_with_log_volume": 1.53, "hydrostatic_bulk_modulus_GPa": 219}, "structure": {"cell": {"a": 4.374, "c": 4.1}, "sites": [["Mo", "1a", 0, 0, 0], ["Co", "2c", "1/3", "2/3", 0], ["Co", "3g", 0.3498, 0, 0.5]], "relaxed_in": "r²SCAN", "starting_structure": "a calculated one from the Alexandria database"}, "ground_state": {"method": "r²SCAN", "program": "dft", "energy_above_hull_meV_per_atom": 174, "magnetic_order": "ferromagnetic"}, "notes_on_the_results": {"notes": ["With 2% less and more volume (steps of 0.02 in ln V), and the shape and atoms relaxed, in the same magnetic order, the pressure changes by +4.55 and −4.19 GPa, which is a bulk modulus of 219 GPa. Each 1% of volume changes a by 0.28% and c by 0.44%.", "The integral of the spin density's size, which is 1.48 μB per atom, changes by −3.17% when squeezed and by +2.93% when stretched, so d ln m/d ln V is 1.53. The net moment changes by −0.218 and +0.198 μB per formula unit."]}, "run_times": {"this_property": ["r²SCAN relaxation in a fixed cell, 7 runs (6 atoms, 1,452 k-points, spin-polarised): from 16 s (1 step) to 39 s (3 steps) on 16 vCPUs (Intel Xeon), summing to 2.7 min."]}}